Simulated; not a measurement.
{"material": "amorphous TiO₂ on InP", "family": "amorphous insulators on silicon, germanium and other cubic channels", "design": {"channel": "InP", "host": "Ti", "guest": null, "share": 0.1, "nitrogen": 0}, "what": "one periodic stack of amorphous TiO₂ and InP(001), with two interfaces", "formula": "In48Ti48O108P40", "method": "A stack is periodic, with two abrupt interfaces on InP(001), and has no native oxide, interlayer, hydrogen or fixed charge. Both of the channel's faces end in In. The insulator has just enough extra anions to take the electrons of the faces' cut bonds. The insulator was melted and quenched between the faces by the learned potential PET-MAD, with every mass set to 25 u, under restraints that keep the channel whole, its back bonds free of anions, the anions apart and the film unpolarised. Then r²SCAN relaxed it for up to about eight steps at one k-point, with the channel's inner planes held, and lined up the two sides by the potentials at their atoms. The insulator's edges are medians over 6 cells of the glass alone, which PET-MAD quenched and r²SCAN relaxed. They are from PBE0 with 1/ε∞ of exact exchange, in one snapshot of PET-MAD's zero-point and 300 K vibrations. The channel's edges are HSE06's at r²SCAN's lattice, with the valence edge raised as spin–orbit coupling raises r²SCAN's. The code is our DFT code, but for the channel's lattice and spin–orbit shift and the glass's ε∞, which are VASP's.", "check_against_measurements": {"summary": "This method failed its check, against internal photoemission from one group on 12 channels and photoemission from seven groups on silicon. Between channels, a change in the insulator's conduction edge over the channel's valence edge was 0.68 eV off (root mean square), where 0.5 was allowed and predicting no change gives 0.70. A change of insulator was 0.69 eV off for electrons, against 0.64, and 0.87 for holes, against 0.92. Without silica, both were about twice as far off as predicting no change. Against internal photoemission, the conduction edges of insulators other than silica lay 0.5 eV too low on silicon, on average, and 0.5 eV too high on germanium. Barriers for holes were 0.7 eV too high on average, and Al₂O₃'s and HfO₂'s on silicon 0.9 to 2.3 eV too high. Nine of the alloy channels weren't compared, SiGe among them. The channel's gap, which the barrier for electrons subtracts, is unchecked, as are the density, the permittivity and the bonds.", "properties": {}}, "caveats": ["The potential feels no long-range field, and it sets where the ions near the interface end up, and so the interface's dipole. Melting eight pairs again in r²SCAN moved their mean barriers by up to 0.7 eV, and the standard errors leave that out.", "A stack has a gap if r²SCAN gives it over 0.3 eV at its one k-point. The others are averaged in, and the mean is unsound if they are the majority.", "By our own rule, a cell is partly crystallised if its cations' strongest Bragg peak is over half a perfect crystal's. Glassy ones have 0.15 to 0.4 of it, and some lie between.", "The hybrid's gaps of these glasses can miss those of real films by about 2 eV either way. Silica's is 9.9 eV against a measured 8.9 (Afanas'ev and Stesmans, 2000)."], "this_stack": {"electron_barrier_ev": 1.331, "hole_barrier_ev": 2.0, "r2scan_gap_at_one_k_point_ev": 1.709}, "mean_of_all_stacks": {"electron_barrier_ev": 1.277, "hole_barrier_ev": 2.055, "percent_with_a_gap": 100.0}, "partly_crystallised": false, "strongest_bragg_peak_of_the_cations": 0.216, "mean_atom_of_the_channel_faces": {"bonds_to_insulator_anions": 2.625, "bonds_to_insulator_cations": 0.438, "bonds_along_the_face": 0.0, "share_with_under_four_bonds": 0.0}, "largest_force_left_ev_angstrom": 0.196, "quench_ps": 13.8, "structure_from_learned_potential": {"lattice_angstrom": [[11.81, 0.0, 0.0], [0.0, 11.81, 0.0], [0.0, 0.0, 31.188]], "sites_fractional": [["In", 0.0068, 0.0022, 0.4764], ["In", 0.2418, 0.2203, 0.4709], ["In", 0.9671, 0.4458, 0.4725], ["In", 0.2434, 0.7349, 0.4702], ["In", 0.5003, 0.9965, 0.4805], ["In", 0.7306, 0.2263, 0.4826], ["In", 0.4908, 0.4823, 0.4779], ["In", 0.7755, 0.7759, 0.4765], ["P", 0.1207, 0.3568, 0.4238], ["P", 0.3848, 0.1178, 0.4259], ["P", 0.116, 0.8656, 0.4246], ["P", 0.3841, 0.6206, 0.4262], ["P", 0.625, 0.3658, 0.4311], ["P", 0.87, 0.1207, 0.4287], ["P", 0.6272, 0.8756, 0.4298], ["P", 0.8774, 0.6164, 0.4322], ["In", 0.9906, 0.2402, 0.3776], ["In", 0.2477, 0.9943, 0.38], ["In", 0.9947, 0.7413, 0.3785], ["In", 0.2491, 0.4954, 0.3808], ["In", 0.5002, 0.2505, 0.379], ["In", 0.7485, 0.9989, 0.38], ["In", 0.5023, 0.7526, 0.3802], ["In", 0.7466, 0.4985, 0.3814], ["P", 0.125, 0.125, 0.3313], ["P", 0.375, 0.375, 0.3313], ["P", 0.125, 0.625, 0.3313], ["P", 0.375, 0.875, 0.3313], ["P", 0.625, 0.125, 0.3313], ["P", 0.875, 0.375, 0.3313], ["P", 0.625, 0.625, 0.3313], ["P", 0.875, 0.875, 0.3313], ["In", 0.0, 0.0, 0.284], ["In", 0.25, 0.25, 0.284], ["In", 0.0, 0.5, 0.284], ["In", 0.25, 0.75, 0.284], ["In", 0.5, 0.0, 0.284], ["In", 0.75, 0.25, 0.284], ["In", 0.5, 0.5, 0.284], ["In", 0.75, 0.75, 0.284], ["P", 0.125, 0.375, 0.2367], ["P", 0.375, 0.125, 0.2367], ["P", 0.125, 0.875, 0.2367], ["P", 0.375, 0.625, 0.2367], ["P", 0.625, 0.375, 0.2367], ["P", 0.875, 0.125, 0.2367], ["P", 0.625, 0.875, 0.2367], ["P", 0.875, 0.625, 0.2367], ["In", 0.0, 0.25, 0.1893], ["In", 0.25, 0.0, 0.1893], ["In", 0.0, 0.75, 0.1893], ["In", 0.25, 0.5, 0.1893], ["In", 0.5, 0.25, 0.1893], ["In", 0.75, 0.0, 0.1893], ["In", 0.5, 0.75, 0.1893], ["In", 0.75, 0.5, 0.1893], ["P", 0.125, 0.125, 0.142], ["P", 0.375, 0.375, 0.142], ["P", 0.125, 0.625, 0.142], ["P", 0.375, 0.875, 0.142], ["P", 0.625, 0.125, 0.142], ["P", 0.875, 0.375, 0.142], ["P", 0.625, 0.625, 0.142], ["P", 0.875, 0.875, 0.142], ["In", 0.0063, 0.9974, 0.0933], ["In", 0.2437, 0.2562, 0.0951], ["In", 0.0023, 0.5027, 0.0919], ["In", 0.2502, 0.7465, 0.092], ["In", 0.5001, 0.0001, 0.0961], ["In", 0.7472, 0.2528, 0.0944], ["In", 0.4936, 0.5067, 0.0948], ["In", 0.755, 0.7453, 0.0965], ["P", 0.1341, 0.384, 0.0439], ["P", 0.3775, 0.1333, 0.0519], ["P", 0.1331, 0.8769, 0.0412], ["P", 0.3684, 0.6171, 0.043], ["P", 0.6258, 0.3894, 0.0473], ["P", 0.875, 0.125, 0.0488], ["P", 0.6141, 0.8575, 0.0536], ["P", 0.8865, 0.6416, 0.0453], ["In", 0.9942, 0.2642, 0.0043], ["In", 0.2642, 0.0124, 0.0], ["In", 0.0031, 0.7653, 0.9894], ["In", 0.2586, 0.4954, 0.9839], ["In", 0.4812, 0.2804, 0.0069], ["In", 0.7586, 0.9698, 0.0166], ["In", 0.4899, 0.7471, 0.9959], ["In", 0.7465, 0.5264, 0.0032], ["Ti", 0.9858, 0.5088, 0.7153], ["O", 0.1708, 0.0625, 0.4968], ["O", 0.834, 0.4894, 0.838], ["O", 0.8919, 0.2867, 0.5976], ["O", 0.0008, 0.3224, 0.8424], ["Ti", 0.8404, 0.2935, 0.8382], ["O", 0.3765, 0.1792, 0.8673], ["O", 0.3927, 0.9581, 0.6589], ["Ti", 0.8717, 0.6358, 0.8436], ["Ti", 0.6334, 0.1141, 0.5696], ["O", 0.8769, 0.316, 0.5048], ["Ti", 0.8067, 0.9628, 0.9244], ["O", 0.7292, 0.8742, 0.5688], ["Ti", 0.3876, 0.7251, 0.8933], ["Ti", 0.5838, 0.7408, 0.7587], ["O", 0.0177, 0.7251, 0.7643], ["O", 0.0353, 0.6424, 0.6888], ["O", 0.7166, 0.8215, 0.7406], ["Ti", 0.0564, 0.3334, 0.6372], ["O", 0.3447, 0.028, 0.7408], ["O", 0.1467, 0.8381, 0.5264], ["O", 0.3318, 0.0747, 0.941], ["O", 0.7915, 0.3148, 0.8918], ["O", 0.5476, 0.9896, 0.5961], ["O", 0.3977, 0.0395, 0.537], ["Ti", 0.2657, 0.9536, 0.5237], ["Ti", 0.9503, 0.1389, 0.7219], ["O", 0.2354, 0.6415, 0.6185], ["O", 0.4448, 0.9614, 0.8186], ["Ti", 0.7286, 0.9755, 0.7082], ["O", 0.6778, 0.0115, 0.9553], ["O", 0.703, 0.8913, 0.6573], ["O", 0.2044, 0.3626, 0.836], ["O", 0.5113, 0.9972, 0.8912], ["O", 0.0731, 0.4024, 0.524], ["O", 0.7905, 0.7045, 0.8852], ["O", 0.6473, 0.5854, 0.6938], ["O", 0.8439, 0.1391, 0.8363], ["Ti", 0.1165, 0.7003, 0.8055], ["O", 0.5868, 0.7768, 0.8135], ["Ti", 0.1532, 0.849, 0.8863], ["O", 0.2629, 0.2747, 0.5325], ["O", 0.2149, 0.2407, 0.7704], ["O", 0.2024, 0.4739, 0.9169], ["O", 0.1029, 0.2459, 0.5881], ["O", 0.5005, 0.7614, 0.657], ["O", 0.2208, 0.6919, 0.8876], ["Ti", 0.5724, 0.3495, 0.5864], ["Ti", 0.8721, 0.4056, 0.9284], ["Ti", 0.6299, 0.8517, 0.6112], ["O", 0.4455, 0.9212, 0.9814], ["O", 0.4977, 0.8651, 0.7427], ["O", 0.8219, 0.535, 0.5638], ["Ti", 0.0651, 0.1237, 0.9275], ["O", 0.1016, 0.7997, 0.6334], ["Ti", 0.5883, 0.9019, 0.85], ["O", 0.879, 0.4991, 0.6554], ["Ti", 0.8029, 0.2053, 0.6409], ["Ti", 0.9741, 0.2548, 0.5504], ["O", 0.3561, 0.3451, 0.9656], ["O", 0.0601, 0.3985, 0.6937], ["Ti", 0.3311, 0.568, 0.7445], ["O", 0.975, 0.2478, 0.7619], ["O", 0.3209, 0.4362, 0.4843], ["O", 0.5547, 0.7734, 0.8957], ["O", 0.8293, 0.0502, 0.7534], ["Ti", 0.6637, 0.6521, 0.9139], ["O", 0.6202, 0.2606, 0.5394], ["O", 0.8557, 0.8714, 0.9703], ["O", 0.739, 0.936, 0.8711], ["O", 0.7401, 0.339, 0.7962], ["O", 0.2235, 0.3455, 0.6435], ["Ti", 0.2216, 0.4621, 0.5268], ["O", 0.0242, 0.6697, 0.569], ["O", 0.6519, 0.0687, 0.5112], ["Ti", 0.7527, 0.4895, 0.7848], ["O", 0.9356, 0.928, 0.6061], ["Ti", 0.4072, 0.8425, 0.6944], ["O", 0.9131, 0.0662, 0.9235], ["O", 0.4502, 0.3801, 0.843], ["O", 0.9641, 0.2181, 0.669], ["O", 0.289, 0.8876, 0.5812], ["O", 0.2345, 0.0444, 0.8198], ["O", 0.1917, 0.2339, 0.9101], ["O", 0.8264, 0.4839, 0.7323], ["Ti", 0.2753, 0.2666, 0.5896], ["O", 0.3647, 0.4277, 0.7673], ["O", 0.2474, 0.5545, 0.6935], ["O", 0.1049, 0.112, 0.9823], ["O", 0.6761, 0.6668, 0.5119], ["O", 0.9094, 0.8611, 0.7042], ["O", 0.6094, 0.5487, 0.7902], ["O", 0.0471, 0.4687, 0.61], ["Ti", 0.5139, 0.5186, 0.8381], ["Ti", 0.1179, 0.3638, 0.8887], ["Ti", 0.3803, 0.9985, 0.6021], ["O", 0.644, 0.2263, 0.6163], ["Ti", 0.5546, 0.6097, 0.6497], ["O", 0.9965, 0.4865, 0.9056], ["O", 0.8626, 0.3773, 0.9869], ["O", 0.4364, 0.3028, 0.5964], ["Ti", 0.0861, 0.3377, 0.7906], ["O", 0.2649, 0.7846, 0.7031], ["O", 0.7763, 0.5283, 0.937], ["O", 0.51, 0.1854, 0.951], ["O", 0.6397, 0.0055, 0.8047], ["O", 0.6455, 0.4728, 0.6222], ["Ti", 0.8578, 0.9683, 0.5608], ["O", 0.2952, 0.1229, 0.6079], ["O", 0.4121, 0.6265, 0.8487], ["O", 0.3177, 0.8772, 0.887], ["O", 0.0018, 0.2813, 0.9317], ["O", 0.6184, 0.6866, 0.5992], ["Ti", 0.6738, 0.5837, 0.558], ["O", 0.5995, 0.5371, 0.8851], ["O", 0.9491, 0.1032, 0.5358], ["O", 0.7485, 0.3097, 0.6791], ["O", 0.1281, 0.9978, 0.9027], ["O", 0.1151, 0.6171, 0.9722], ["O", 0.2876, 0.4535, 0.5784], ["Ti", 0.102, 0.6117, 0.9137], ["O", 0.8151, 0.6595, 0.7893], ["Ti", 0.9484, 0.819, 0.6487], ["O", 0.081, 0.0621, 0.7333], ["O", 0.6025, 0.0492, 0.7218], ["O", 0.4497, 0.1889, 0.7835], ["O", 0.8865, 0.8918, 0.5072], ["Ti", 0.3506, 0.2187, 0.9226], ["O", 0.3916, 0.6682, 0.9453], ["Ti", 0.745, 0.462, 0.6748], ["O", 0.5617, 0.4792, 0.5418], ["Ti", 0.1565, 0.7355, 0.5711], ["O", 0.4558, 0.6535, 0.7366], ["Ti", 0.9298, 0.5744, 0.6015], ["Ti", 0.5147, 0.0286, 0.9469], ["O", 0.4336, 0.5141, 0.6482], ["O", 0.7756, 0.0894, 0.588], ["O", 0.0275, 0.6378, 0.8496], ["Ti", 0.2154, 0.0858, 0.7633], ["O", 0.352, 0.8745, 0.4856], ["O", 0.0508, 0.4772, 0.7709], ["Ti", 0.3488, 0.0204, 0.8579], ["Ti", 0.8755, 0.7947, 0.7586], ["Ti", 0.2867, 0.4937, 0.6363], ["O", 0.8684, 0.7051, 0.6287], ["O", 0.8822, 0.8817, 0.805], ["Ti", 0.7945, 0.0144, 0.8103], ["O", 0.1265, 0.8403, 0.8302], ["O", 0.2168, 0.6263, 0.5258], ["O", 0.0448, 0.7745, 0.9221], ["O", 0.2441, 0.6387, 0.7831], ["Ti", 0.3571, 0.309, 0.8048], ["Ti", 0.1734, 0.6962, 0.671], ["O", 0.8134, 0.0816, 0.6768], ["O", 0.6362, 0.663, 0.9731], ["Ti", 0.4903, 0.0474, 0.7656]]}, "structure_after_r2scan": {"lattice_angstrom": [[11.81, 0.0, 0.0], [0.0, 11.81, 0.0], [0.0, 0.0, 31.188]], "sites_fractional": [["In", 0.0144, 0.0076, 0.4727], ["In", 0.2489, 0.2261, 0.4721], ["In", 0.9762, 0.4533, 0.4729], ["In", 0.2495, 0.7365, 0.4719], ["In", 0.5025, 0.0043, 0.4794], ["In", 0.7389, 0.238, 0.4816], ["In", 0.4957, 0.4873, 0.479], ["In", 0.7818, 0.7848, 0.4801], ["P", 0.1254, 0.3602, 0.4245], ["P", 0.3864, 0.122, 0.4253], ["P", 0.1215, 0.8643, 0.4245], ["P", 0.3873, 0.6217, 0.427], ["P", 0.6277, 0.3713, 0.431], ["P", 0.8738, 0.126, 0.4285], ["P", 0.6317, 0.8783, 0.4312], ["P", 0.8791, 0.6223, 0.4342], ["In", 0.9948, 0.2446, 0.3778], ["In", 0.2497, 0.996, 0.3802], ["In", 0.9959, 0.7429, 0.379], ["In", 0.2517, 0.4981, 0.3808], ["In", 0.5035, 0.2538, 0.379], ["In", 0.7513, 0.0014, 0.3805], ["In", 0.5055, 0.7551, 0.381], ["In", 0.7501, 0.5024, 0.382], ["P", 0.125, 0.125, 0.3313], ["P", 0.375, 0.375, 0.3313], ["P", 0.125, 0.625, 0.3313], ["P", 0.375, 0.875, 0.3313], ["P", 0.625, 0.125, 0.3313], ["P", 0.875, 0.375, 0.3313], ["P", 0.625, 0.625, 0.3313], ["P", 0.875, 0.875, 0.3313], ["In", 0.0, 0.0, 0.284], ["In", 0.25, 0.25, 0.284], ["In", 0.0, 0.5, 0.284], ["In", 0.25, 0.75, 0.284], ["In", 0.5, 0.0, 0.284], ["In", 0.75, 0.25, 0.284], ["In", 0.5, 0.5, 0.284], ["In", 0.75, 0.75, 0.284], ["P", 0.125, 0.375, 0.2367], ["P", 0.375, 0.125, 0.2367], ["P", 0.125, 0.875, 0.2367], ["P", 0.375, 0.625, 0.2367], ["P", 0.625, 0.375, 0.2367], ["P", 0.875, 0.125, 0.2367], ["P", 0.625, 0.875, 0.2367], ["P", 0.875, 0.625, 0.2367], ["In", 0.0, 0.25, 0.1893], ["In", 0.25, 0.0, 0.1893], ["In", 0.0, 0.75, 0.1893], ["In", 0.25, 0.5, 0.1893], ["In", 0.5, 0.25, 0.1893], ["In", 0.75, 0.0, 0.1893], ["In", 0.5, 0.75, 0.1893], ["In", 0.75, 0.5, 0.1893], ["P", 0.125, 0.125, 0.142], ["P", 0.375, 0.375, 0.142], ["P", 0.125, 0.625, 0.142], ["P", 0.375, 0.875, 0.142], ["P", 0.625, 0.125, 0.142], ["P", 0.875, 0.375, 0.142], ["P", 0.625, 0.625, 0.142], ["P", 0.875, 0.875, 0.142], ["In", 0.003, 0.9992, 0.0931], ["In", 0.2414, 0.26, 0.0935], ["In", 0.003, 0.5028, 0.091], ["In", 0.2457, 0.7509, 0.0914], ["In", 0.4964, 0.0036, 0.0952], ["In", 0.7459, 0.2525, 0.0945], ["In", 0.4899, 0.5099, 0.094], ["In", 0.7477, 0.7511, 0.0954], ["P", 0.1333, 0.3885, 0.0399], ["P", 0.3764, 0.139, 0.0486], ["P", 0.1286, 0.8817, 0.0397], ["P", 0.3614, 0.6206, 0.0416], ["P", 0.6183, 0.3859, 0.0465], ["P", 0.8693, 0.1234, 0.0475], ["P", 0.6011, 0.8567, 0.0508], ["P", 0.8829, 0.6455, 0.0448], ["In", 0.9921, 0.2603, 0.004], ["In", 0.2596, 0.0196, 0.9971], ["In", 0.9933, 0.7729, 0.9884], ["In", 0.2558, 0.5171, 0.9766], ["In", 0.473, 0.288, 0.0009], ["In", 0.743, 0.9741, 0.0152], ["In", 0.4682, 0.7535, 0.9907], ["In", 0.7531, 0.5134, 0.0065], ["Ti", 0.9794, 0.5194, 0.7245], ["O", 0.1759, 0.0629, 0.4955], ["O", 0.8106, 0.5176, 0.834], ["O", 0.8917, 0.2914, 0.5975], ["O", 0.9878, 0.3068, 0.8428], ["Ti", 0.8357, 0.2634, 0.8374], ["O", 0.3296, 0.1652, 0.8595], ["O", 0.425, 0.9527, 0.6532], ["Ti", 0.832, 0.6715, 0.8334], ["Ti", 0.6418, 0.1286, 0.5673], ["O", 0.8859, 0.3244, 0.5049], ["Ti", 0.7867, 0.9676, 0.9241], ["O", 0.7498, 0.8807, 0.5665], ["Ti", 0.3572, 0.7151, 0.8882], ["Ti", 0.5835, 0.7347, 0.7588], ["O", 0.9612, 0.6761, 0.7733], ["O", 0.0477, 0.6439, 0.6963], ["O", 0.7063, 0.835, 0.7348], ["Ti", 0.0605, 0.3355, 0.6423], ["O", 0.3458, 0.017, 0.7337], ["O", 0.1576, 0.8317, 0.5277], ["O", 0.3298, 0.0955, 0.9397], ["O", 0.7808, 0.3084, 0.889], ["O", 0.5577, 0.9986, 0.588], ["O", 0.3969, 0.0482, 0.5358], ["Ti", 0.2692, 0.955, 0.5235], ["Ti", 0.9481, 0.1279, 0.7197], ["O", 0.2397, 0.636, 0.623], ["O", 0.4293, 0.9496, 0.8172], ["Ti", 0.7164, 0.9854, 0.7071], ["O", 0.6611, 0.0229, 0.9546], ["O", 0.696, 0.9065, 0.6551], ["O", 0.1876, 0.3495, 0.837], ["O", 0.4875, 0.0067, 0.8882], ["O", 0.0799, 0.4111, 0.5256], ["O", 0.7494, 0.7054, 0.8798], ["O", 0.6377, 0.5932, 0.6975], ["O", 0.8373, 0.1101, 0.8366], ["Ti", 0.0854, 0.6901, 0.8115], ["O", 0.5822, 0.7755, 0.8129], ["Ti", 0.1251, 0.857, 0.8804], ["O", 0.2636, 0.2724, 0.5349], ["O", 0.2107, 0.2314, 0.7714], ["O", 0.185, 0.4852, 0.9119], ["O", 0.1063, 0.255, 0.5907], ["O", 0.4628, 0.7358, 0.672], ["O", 0.1822, 0.6887, 0.8731], ["Ti", 0.5776, 0.361, 0.5873], ["Ti", 0.8632, 0.3924, 0.9262], ["Ti", 0.6428, 0.8677, 0.6049], ["O", 0.4247, 0.9261, 0.9761], ["O", 0.4967, 0.8647, 0.7431], ["O", 0.8185, 0.5469, 0.5656], ["Ti", 0.0543, 0.122, 0.9245], ["O", 0.1086, 0.793, 0.6332], ["Ti", 0.5628, 0.8917, 0.8521], ["O", 0.8684, 0.5375, 0.6579], ["Ti", 0.8039, 0.2146, 0.6401], ["Ti", 0.9813, 0.2665, 0.5517], ["O", 0.3514, 0.3618, 0.9597], ["O", 0.039, 0.4087, 0.6963], ["Ti", 0.3246, 0.5633, 0.7576], ["O", 0.9693, 0.2304, 0.7619], ["O", 0.3304, 0.4307, 0.4873], ["O", 0.5016, 0.7819, 0.8895], ["O", 0.8275, 0.0262, 0.7539], ["Ti", 0.6574, 0.6195, 0.9156], ["O", 0.6365, 0.2787, 0.5404], ["O", 0.8373, 0.8738, 0.9681], ["O", 0.7149, 0.9311, 0.8723], ["O", 0.7536, 0.324, 0.7954], ["O", 0.2229, 0.346, 0.6499], ["Ti", 0.2303, 0.4621, 0.5297], ["O", 0.0348, 0.6621, 0.5675], ["O", 0.6514, 0.0864, 0.5086], ["Ti", 0.7331, 0.4785, 0.7869], ["O", 0.9532, 0.9489, 0.6073], ["Ti", 0.3954, 0.8638, 0.6978], ["O", 0.9047, 0.062, 0.922], ["O", 0.4116, 0.3487, 0.8638], ["O", 0.9732, 0.2124, 0.6696], ["O", 0.2948, 0.8986, 0.5818], ["O", 0.2205, 0.0173, 0.8093], ["O", 0.1866, 0.2463, 0.9139], ["O", 0.8211, 0.4849, 0.7345], ["Ti", 0.2774, 0.2708, 0.5917], ["O", 0.3633, 0.427, 0.7867], ["O", 0.2645, 0.5577, 0.7007], ["O", 0.0959, 0.1048, 0.9785], ["O", 0.676, 0.6841, 0.5167], ["O", 0.9166, 0.8484, 0.7042], ["O", 0.5858, 0.4895, 0.8022], ["O", 0.0362, 0.468, 0.6143], ["Ti", 0.476, 0.4852, 0.8442], ["Ti", 0.1058, 0.3629, 0.8894], ["Ti", 0.3893, 0.0085, 0.5995], ["O", 0.6493, 0.2327, 0.6167], ["Ti", 0.544, 0.6188, 0.6527], ["O", 0.9802, 0.4783, 0.9033], ["O", 0.8563, 0.3699, 0.9851], ["O", 0.4432, 0.3052, 0.5932], ["Ti", 0.0761, 0.3215, 0.7916], ["O", 0.2523, 0.8048, 0.7055], ["O", 0.7647, 0.5215, 0.9384], ["O", 0.5028, 0.2037, 0.9417], ["O", 0.6252, 0.0047, 0.8032], ["O", 0.6483, 0.4858, 0.6229], ["Ti", 0.877, 0.9847, 0.5604], ["O", 0.3039, 0.1292, 0.6124], ["O", 0.385, 0.6075, 0.8468], ["O", 0.2874, 0.8698, 0.8838], ["O", 0.99, 0.276, 0.9301], ["O", 0.6064, 0.7062, 0.6035], ["Ti", 0.6704, 0.5985, 0.5622], ["O", 0.5599, 0.5223, 0.8912], ["O", 0.9594, 0.1152, 0.5359], ["O", 0.7622, 0.3249, 0.676], ["O", 0.1231, 0.0126, 0.8911], ["O", 0.0926, 0.6226, 0.9672], ["O", 0.2821, 0.4475, 0.5836], ["Ti", 0.0744, 0.6132, 0.9091], ["O", 0.7431, 0.6608, 0.7772], ["Ti", 0.9611, 0.8321, 0.6467], ["O", 0.0821, 0.0514, 0.7269], ["O", 0.5926, 0.0616, 0.7218], ["O", 0.4341, 0.1779, 0.785], ["O", 0.8977, 0.9034, 0.5072], ["Ti", 0.3515, 0.2443, 0.9151], ["O", 0.3506, 0.6625, 0.9419], ["Ti", 0.7442, 0.4789, 0.6767], ["O", 0.5632, 0.493, 0.5435], ["Ti", 0.1643, 0.7295, 0.573], ["O", 0.4521, 0.6412, 0.7544], ["Ti", 0.9304, 0.5813, 0.6025], ["Ti", 0.492, 0.0415, 0.9429], ["O", 0.4389, 0.5039, 0.6475], ["O", 0.7818, 0.0958, 0.5864], ["O", 0.9792, 0.652, 0.8558], ["Ti", 0.2146, 0.0764, 0.7564], ["O", 0.358, 0.8769, 0.486], ["O", 0.0502, 0.4642, 0.7758], ["Ti", 0.3232, 0.0091, 0.854], ["Ti", 0.8499, 0.7844, 0.7522], ["Ti", 0.2902, 0.4927, 0.6426], ["O", 0.8804, 0.7268, 0.6228], ["O", 0.8459, 0.8428, 0.8076], ["Ti", 0.7769, 0.9911, 0.8097], ["O", 0.0841, 0.838, 0.8242], ["O", 0.234, 0.6244, 0.5286], ["O", 0.0345, 0.7908, 0.921], ["O", 0.2134, 0.643, 0.7834], ["Ti", 0.3372, 0.2834, 0.8123], ["Ti", 0.1804, 0.6957, 0.6761], ["O", 0.8111, 0.0915, 0.6793], ["O", 0.6117, 0.6729, 0.9665], ["Ti", 0.4877, 0.0393, 0.7663]]}, "definitions": "The barrier for holes is the channel's valence edge less the insulator's, and that for electrons is the insulator's conduction edge less the channel's. By our own rule, the glass's valence edge passes over one filled level for every 20 anions, which in oxides usually puts it 0.2 to 0.7 eV under the highest, and with nitrogen can put it further. Its conduction edge passes over up to as many empty levels that are spread over fewer than ten atoms.", "run_times": ["r²SCAN and HSE06 on the channel's crystal in our DFT code (8 atoms): 28 s on 16 vCPUs (AMD EPYC).", "melt, quench and vibrations of the glass with PET-MAD, 6 runs (105 atoms): 1,273 to 3,228 s each on 4 vCPUs (AMD EPYC, Intel Xeon).", "r²SCAN relaxation of the glass in our DFT code, 6 runs (105 atoms): 143 to 1,404 s each on 16 vCPUs (AMD EPYC, Intel Xeon).", "levels of the glass in our DFT code, once with HSE06 and twice with dielectric-dependent PBE0, 6 runs (105 atoms): 282 to 732 s each on 16 vCPUs (AMD EPYC).", "melt and quench of the insulator on the channel with PET-MAD, 10 runs (244 atoms): 1,035 to 1,483 s each on 16 vCPUs (AMD EPYC).", "r²SCAN relaxation of the stack in our DFT code, 10 runs (244 atoms): 251 to 513 s each on 16 vCPUs (AMD EPYC, Intel Xeon)."]}